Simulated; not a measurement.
{"formula": "V9Ga2Sn", "space_group": "Pmmm", "property": "relaxed structure and formation energy", "method": {"name": "r²SCAN", "program": "dft", "known_error": "On magnetic metals in our tests, it missed measured formation enthalpies by 0.08 eV per atom and volumes by 2% on average. Its competing phases and elements may have used any of our builds. Put on one zero, their energies agreed within 0.13 meV per atom in nine of ten, but about one magnetic run in fifty ended in another state."}, "notes": ["A learned potential took the relaxation's first steps, and DFT finished it. No distortion of lower symmetry was looked for, except any that an order of spins or orbitals brings, so the crystal may be unstable against one.", "The values with spin–orbit coupling rest on a further run, with no atom moved and the spins started along c. All the others leave it out.", "The hull is built from a list of measured and predicted phases of these elements, in the same method. Most of those were relaxed by a learned potential and then loosely by DFT, which in a few left the potential's cell as it was.", "In our tests the cohesive energies of 22 transition metals missed by 0.4 eV per atom on average, and a compound carries its elements' errors in proportion.", "The states at the Fermi level are averaged over about 0.1 eV.", "A label such as V1 counts that element's sites, in the structure's order.", "The formation energy is relative to bcc V, α-Ga and grey Sn.", "Our list of phases has no other structure of this formula, so none was compared.", "The relaxed crystal is itself among the listed phases, one from the Materials Project.", "r²SCAN puts grey tin, the reference for Sn, about 0.1 eV per atom too far below white tin, the metal (against the real difference in Mehl et al., arXiv:2010.07168). So a metal's formation energy can be about 0.1 eV too high for each Sn atom, as our fit to measured intermetallics also finds, with a wide scatter. That changes its energy above the hull only where elemental Sn is a competing phase.", "r²SCAN can give a metal moments that are too large, or that the real one lacks, and can choose the wrong order."], "caution": "Some of these results are doubtful; see the notes after them.", "structure": {"cell": {"a": 4.877, "b": 4.889, "c": 14.443}, "sites": [["V", "2i", 0.2408, 0, 0], ["V", "2n", 0, 0.2424, 0.5], ["V", "2t", 0.5, 0.5, 0.0808], ["V", "2t", 0.5, 0.5, 0.2432], ["V", "2t", 0.5, 0.5, 0.4177], ["V", "4u", 0, 0.2416, 0.1596], ["V", "4w", 0.2555, 0, 0.3322], ["Ga", "1d", 0.5, 0, 0.5], ["Ga", "1e", 0, 0.5, 0], ["Ga", "2s", 0.5, 0, 0.1654], ["Sn", "2r", 0, 0.5, 0.3301]], "relaxed_in": "r²SCAN", "before_relaxation": {"source": "a calculated one from the Materials Project", "space_group": "Pmmm", "cell": {"a": 4.855, "b": 4.876, "c": 14.427}, "sites": [["V", "2i", 0.238, 0, 0], ["V", "2n", 0, 0.2393, 0.5], ["V", "2t", 0.5, 0.5, 0.0808], ["V", "2t", 0.5, 0.5, 0.2416], ["V", "2t", 0.5, 0.5, 0.4195], ["V", "4u", 0, 0.2408, 0.1603], ["V", "4w", 0.2606, 0, 0.3327], ["Ga", "1d", 0.5, 0, 0.5], ["Ga", "1e", 0, 0.5, 0], ["Ga", "2s", 0.5, 0, 0.1658], ["Sn", "2r", 0, 0.5, 0.33]]}}, "values": {"formation_energy_eV_per_atom": -0.188, "energy_above_hull_meV_per_atom": 46, "cohesive_energy_eV_per_atom": 4.44, "band_gap_eV": 0.0, "states_at_fermi_level_per_eV_per_atom": 0.87, "unenhanced_sommerfeld_coefficient_mJ_per_K2_per_mol_of_atoms": 2.06, "density_g_per_cm3": 6.91, "volume_Å3_per_atom": 14.35, "magnetic_order": "antiferromagnetic", "kind_of_order_is_decided_in_this_method": true, "net_moment_μB_per_formula_unit": 0.0, "formation_energy_with_spin_orbit_eV_per_atom": -0.188, "band_gap_with_spin_orbit_eV": 0.0, "states_at_fermi_level_with_spin_orbit_per_eV_per_atom": 0.87, "dimensions_of_bonding": 3, "is_polar": false, "nearest_neighbours_Å": {"V–V": 2.33, "V–Ga": 2.63, "V–Sn": 2.74}, "neighbours": {"V1": "10 V (2 at 2.35 to 2.53 and 8 at 2.84 to 2.99 Å) and 4 Ga (2 at 2.70 and 2 at 2.71 Å)", "V2, V4, V5 and V7": "10 V (2 at 2.35 to 2.52 and 8 at 2.97 to 3.03 Å), 2 Ga at 2.69 to 2.72 Å and 2 Sn at 2.74 to 2.76 Å", "V3": "10 V (2 at 2.33 to 2.35 and 8 at 2.97 to 2.99 Å, the nearest two 180° apart) and 4 Ga (2 at 2.70 and 2 at 2.73 Å)", "V6": "10 V (2 at 2.36 to 2.53 and 8 at 2.84 to 3.03 Å), 3 Ga (1 at 2.63 and 2 at 2.71 Å) and 1 Sn at 2.77 Å", "Ga1 and Ga3": "12 V at 2.69 to 2.73 Å [icosahedron]", "Ga2": "12 V (4 at 2.63, 4 at 2.70 and 4 at 2.71 Å) [icosahedron]", "Sn": "12 V at 2.74 to 2.77 Å [icosahedron]"}, "lowest_mixture_of_other_formulas": [{"formula": "V3Ga", "space_group": "Fm-3m", "share_of_atoms": 0.667, "formation_energy_eV_per_atom": -0.278, "structure_is_from": "our own calculations"}, {"formula": "V3Sn", "space_group": "Pm-3n", "share_of_atoms": 0.333, "formation_energy_eV_per_atom": -0.147, "structure_is_from": "the Materials Project"}], "energy_above_that_mixture_meV_per_atom": 46}, "notes_on_the_results": {"notes": ["In its magnetic order, a distortion shifts atoms by up to 0.04 Å, which is averaged out in the structure that is given."]}, "run_times": {"relaxation_and_ground_state": ["The learned potential PET-OMat, first guess at the structure, which DFT may not use (24 atoms): 9 s on 4 vCPUs (AMD EPYC).", "r²SCAN single point, 2 runs (24 atoms, 32 k-points, spin-polarised): 34 to 62 s each on 4 vCPUs.", "r²SCAN single point, 28 runs: from 8 s (24 atoms, 128 k-points, light settings) to 5.5 min (48 atoms, 128 k-points, spin-polarised) on 16 vCPUs, summing to 36 min.", "r²SCAN relaxation, 5 runs (spin-polarised): from 78 s (24 atoms, 120 k-points, 6 steps) to 8.7 min (48 atoms, 60 k-points, 9 steps) on 16 vCPUs (Intel Xeon), summing to 20 min.", "r²SCAN single point (24 atoms, 128 k-points, spin-polarised, light settings): 8.8 min on 16 vCPUs (AMD EPYC).", "r²SCAN single point with band energies (48 atoms, 128 k-points, bands at 78 k-points, spin-polarised): 9.0 min on 16 vCPUs (Intel Xeon).", "r²SCAN single point with density of states (48 atoms, 30 k-points, 240-point k-mesh for the density of states, spin-polarised): 6.8 min on 16 vCPUs (Intel Xeon).", "r²SCAN+SOC single point with density of states (48 atoms, 30 k-points, 240-point k-mesh for the density of states): 12 min on 16 vCPUs (AMD EPYC).", "Together these used 25 vCPU-hours."]}}